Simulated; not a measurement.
{"formula": "CeAg3F7", "space_group": "Cm", "property": "relaxed structure and formation energy", "method": {"name": "r²SCAN", "program": "dft", "known_error": "On oxides and halides in our tests, it missed measured formation enthalpies by 0.07 eV per atom and volumes by 1% on average. Its competing phases and elements may have used any of our builds. Put on one zero, their energies agreed within 0.13 meV per atom in nine of ten, but about one magnetic run in fifty ended in another state."}, "notes": ["A learned potential took the relaxation's first steps, and DFT finished it. No distortion of lower symmetry was looked for, except any that an order of spins or orbitals brings, so the crystal may be unstable against one.", "The hull is built from a list of measured and predicted phases of these elements, in the same method. Most of those were relaxed by a learned potential and then loosely by DFT, which in a few left the potential's cell as it was.", "In our tests the cohesive energies of 22 transition metals missed by 0.4 eV per atom on average, and a compound carries its elements' errors in proportion.", "A label such as Ag1 counts that element's sites, in the structure's order.", "The formation energy is relative to fcc Ag, fcc Ce and F₂ molecules.", "Our list of phases has no other structure of this formula, so none was compared.", "r²SCAN puts Cu's and Ag's filled d levels too high, so such a compound's gap is typically 1 to 2 eV too narrow, and can close."], "structure": {"cell": {"a": 8.184, "b": 7.814, "c": 6.959, "beta": 126.8}, "sites": [["Ag", "2a", 0, 0, 0], ["Ag", "4b", 0.0072, 0.235, 0.5058], ["Ce", "2a", 0.5201, 0, 0.978], ["F", "2a", 0.2075, 0, 0.8783], ["F", "2a", 0.6185, 0, 0.7363], ["F", "2a", 0.8673, 0, 0.2271], ["F", "4b", 0.0959, 0.2953, 0.2379], ["F", "4b", 0.3846, 0.2317, 0.7461]], "relaxed_in": "r²SCAN", "before_relaxation": {"source": "a calculated one from the Alexandria database", "space_group": "Cm", "cell": {"a": 8.288, "b": 8.101, "c": 6.985, "beta": 126.01}, "sites": [["Ag", "2a", 0, 0, 0], ["Ag", "4b", 0.0216, 0.2345, 0.5235], ["Ce", "2a", 0.5314, 0, 0.9958], ["F", "2a", 0.2222, 0, 0.8977], ["F", "2a", 0.6277, 0, 0.7488], ["F", "2a", 0.8754, 0, 0.2424], ["F", "4b", 0.1006, 0.3033, 0.253], ["F", "4b", 0.4009, 0.2263, 0.7646]]}}, "values": {"formation_energy_eV_per_atom": -2.431, "energy_above_hull_meV_per_atom": 35, "cohesive_energy_eV_per_atom": 4.13, "band_gap_eV": 0.91, "gap_is_direct": false, "least_direct_gap_eV": 0.92, "density_g_per_cm3": 5.56, "volume_Å3_per_atom": 16.2, "magnetic_order": "none", "dimensions_of_bonding": 3, "is_polar": true, "nearest_neighbours_Å": {"Ce–F": 2.21, "Ag–F": 2.31}, "neighbours": {"Ag1 and Ag2": "7 F at 2.31 to 2.77 Å", "Ce": "7 F at 2.21 to 2.28 Å", "F1": "1 Ce at 2.21 Å and 3 Ag (1 at 2.31 and 2 at 2.77 Å)", "F2, F3 and F5": "1 Ce at 2.23 to 2.28 Å and 3 Ag at 2.39 to 2.53 Å", "F4": "1 Ce at 2.21 Å and 3 Ag (1 at 2.42, 1 at 2.67 and 1 at 2.71 Å)"}, "shortest_distances_of_other_pairs_Å": {"Ag–Ag": 3.67, "Ag–Ce": 3.83}, "lowest_mixture_of_other_formulas": [{"formula": "Ce6Ag7F31", "space_group": "R-3", "share_of_atoms": 0.667, "formation_energy_eV_per_atom": -3.12, "structure_is_by_analogy": true}, {"formula": "AgF", "space_group": "P6_3/mmc", "share_of_atoms": 0.333, "formation_energy_eV_per_atom": -1.159, "structure_is_from": "our own calculations"}], "energy_above_that_mixture_meV_per_atom": 35}, "notes_on_the_results": {"notes": ["Through its 7 F, each Ag shares edges with 6 Ag and 3 Ce, and corners with 2 Ag and 1 Ce. Through its 7 F, Ce shares edges with 9 Ag, and corners with 3 Ag.", "The AgF in the mixture lies 20 meV per atom below a measured form, which is in space group Fm-3m (COD 9008598).", "The relaxed crystal is itself among the listed phases, one from Alexandria.", "No lower state came from starting with parallel or opposed spins.", "The band gap is indirect, from a point near k = (0, 0.49, 0) to the zone-boundary point k = (1, 0, −0.5). The least direct gap lies at a point near k = (0, 0.54, 0). Here k is in the reciprocal axes of the conventional cell."]}, "run_times": {"relaxation_and_ground_state": ["The learned potential PET-MAD, first guess at the structure, which DFT may not use (11 atoms): 17 s on 4 vCPUs (Intel Xeon).", "r²SCAN single point, 5 runs (11 atoms): from 15 s (75 k-points, light settings) to 46 s (256 k-points) on 4 vCPUs (Intel Xeon), summing to 2.6 min.", "r²SCAN relaxation (11 atoms, 5×5×5 k-mesh, 7 steps): 20 s on 16 vCPUs (Intel Xeon).", "r²SCAN single point with band energies (11 atoms, 128 k-points, bands at 188 k-points): 19 s on 16 vCPUs (Intel Xeon).", "r²SCAN single point with band energies (11 atoms, 128 k-points, bands at 20 k-points): 46 s on 4 vCPUs (Intel Xeon).", "Together these used 25 vCPU-minutes."]}}